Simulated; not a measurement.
{"formula": "UOBr4", "space_group": "I4/m", "property": "electric field gradients and quadrupole couplings", "method": {"name": "r²SCAN+rVV10", "program": "dft", "known_error": "In our tests on 74 crystals, 83 quadrupole couplings of various elements lay typically 10% from the measured ones, and within 25% four times in five, though small ones can be far off."}, "notes": ["The gradients are for atoms at rest. Vzz is the tensor's principal value of largest size. A coupling is the size of eQVzz/h, for the isotope's tabulated quadrupole moment Q (Stone, IAEA, INDC(NDS)-0833, 2021). The gradients are calculated with harder PAW data than usual, which can change the gradients at elements other than U by about a tenth.", "Spin–orbit coupling is left out, which can move the gradients at and beside U. In our tests it moved some heavy elements' by next to nothing, and Bi's in Bi₂Se₃ by over half.", "The remaining notes are on the crystal's structure and ground state.", "Where empty 5f levels set the gap, that in r²SCAN+rVV10 can be far narrower than a hybrid functional's, and we haven't tested it against measurement.", "With spin–orbit coupling a gap in r²SCAN+rVV10 is usually too narrow, so it needn't be nearer the real one than the gap without."], "structure": {"cell": {"a": 9.433, "c": 4.08}, "sites": [["U", "2a", 0, 0, 0], ["O", "2b", 0, 0, 0.5], ["Br", "8h", 0.0729, 0.2694, 0]], "relaxed_in": "r²SCAN+rVV10", "starting_structure": "a calculated one, made by putting other elements into a structure from the Materials Project or the Crystallography Open Database and relaxing it with the learned potential PET-OMat"}, "values": {"sites": {"U": {"Vzz_1e21_V_per_m2": -24.0, "asymmetry": 0.0, "Vzz_axis": "along c (towards a neighbouring O)"}, "O": {"Vzz_1e21_V_per_m2": 2.98, "asymmetry": 0.0, "isotope": "17O", "quadrupole_coupling_size_MHz": 1.85, "highest_NQR_line_MHz": 0.554}, "Br": {"Vzz_1e21_V_per_m2": 12.8, "asymmetry": 0.19, "isotope": "79Br", "quadrupole_coupling_size_MHz": 95.3, "highest_NQR_line_MHz": 47.9}}}, "ground_state": {"method": "r²SCAN+rVV10", "program": "dft", "energy_above_hull_meV_per_atom": 9, "magnetic_order": "none"}, "run_times": {"this_property": ["r²SCAN+rVV10 single point with electric field gradients (6 atoms, 192 k-points, 800 eV cutoff): 58 s on 4 vCPUs (AMD EPYC)."]}}